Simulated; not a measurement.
{"formula": "ScGa7", "space_group": "Fm-3m", "property": "optical response and colour of a metal", "method": {"name": "r²SCAN", "program": "dft", "known_error": "In our tests on 21 metals, its reflectance near 633 nm missed the measured one by 4 percentage points in the median, but by 19 to 28 in copper, TiN and AuAl₂, and in an earlier test by 38 in VN."}, "notes": ["The spectrum is that of independent particles, without local fields or spin–orbit coupling. The free electrons' damping isn't calculated, but taken as 0.1 eV. The transitions between bands are smeared by 0.1 eV, and their lifetimes, which would smooth peaks and dips, are left out.", "A reflectance is a flat surface's at normal incidence, and the colour is that of its mirror reflection in daylight. They and ε are means over polarisations. The film is free-standing and has that mean ε, and the sunlight is AM1.5G. The sphere is far smaller than the wavelength, and a value for a range is a mean over photon energy.", "The lowest plasmon is taken as the first energy at which ε₁ rises through zero with an ε₂ under 2, or under 5 if that zero is sharp. The strongest peak of energy loss can lie far higher. Over 8 eV ε₁ often grazes zero, so the plasmon can be many eV wide, and another zero could have counted. Its energy hasn't been tested against measurement."], "values": {"unscreened_plasma_energy_of_free_electrons_eV": 8.0, "lowest_plasmon_eV": 14.04, "interband_onset_eV": null, "reflectance_percent": {"450 nm": 80, "550 nm": 80, "633 nm": 83, "650 nm": 84}, "permittivity_at_633_nm": {"ε1": -35, "ε2": 26}, "interband_ε2": {"0.5 eV": 187, "0.75 eV": 126, "1 eV": 73, "1.25 eV": 53, "1.5 eV": 42, "2 eV": 24, "3 eV": 14, "5 eV": 4.0}, "plasmonic_quality_−ε1/ε2_at_633_nm": 1.4, "colour_CIELAB": {"L*": 92, "a*": 2, "b*": 1, "C*": 2}, "sunlight_absorbed_by_an_opaque_piece_percent": 16, "daylight_through_a_10_nm_film_percent": 12, "absorption_of_a_small_sphere_in_water_um2_per_um3": {"400 to 700 nm": 6.3, "700 to 1350 nm": 1.3}, "mean_interband_ε2_from_800_to_2500_nm": 90}, "structure": {"cell": {"a": 8.252}, "sites": [["Sc", "4a", 0, 0, 0], ["Ga", "4b", 0.5, 0.5, 0.5], ["Ga", "24d", 0, 0.25, 0.25]], "relaxed_in": "r²SCAN", "starting_structure": "a calculated one from the Alexandria database"}, "ground_state": {"method": "r²SCAN", "program": "dft", "energy_above_hull_meV_per_atom": 120, "magnetic_order": "none"}, "notes_on_the_results": {"notes": ["With the transitions between bands, the lowest plasmon lies at 14.04 eV, where the mean ε₁ rises through zero and ε₂, with the free electrons' part, is 0.08.", "The mean ε₂ of the transitions between bands is already over 1 at 0.3 eV, the lowest energy that is looked at, so no onset is given. A clear window, in which it stays under 1 just above the plasmon, is looked for only where the plasmon lies under 5 eV.", "The absorption of a small sphere of it in water has no strong, clear peak between 0.5 and 5 eV, but rises to 49 μm² per μm³ by 5 eV. The sphere's plasmon needs ε₁ near −3.5 and a small ε₂."]}, "run_times": {"this_property": ["r²SCAN single point with independent-particle optics (8 atoms, 432 k-points, 100 bands, k·p interpolation between the k-points): 33 s on 4 vCPUs (AMD EPYC)."]}}